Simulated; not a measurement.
{"formula": "CaNi2O4", "space_group": "Pnma", "property": "Bader charges", "method": {"name": "r²SCAN+U (U = 2.4 eV on Ni), with Bader's analysis of the density", "program": "our DFT code", "known_error": "In our tests on over 100 crystals, our DFT code's and VASP's mean charges of an element differed by 0.01 e in the median, and by about 0.3 e at most, in perchlorates, where our DFT code's match a calculation with all the electrons."}, "notes": ["Sites are numbered by element in the order of the structure's list, and are given only where an element's atoms differ by 0.05 e or more.", "A Bader charge is not an oxidation state: in a salt it's usually smaller, and in an alloy it also counts how the atoms share the space.", "Our own script averages the atoms' charges, and gives any maximum of the density on a bond between two like atoms of a non-metal or metalloid to those atoms.", "Electrons between the atoms, as in an electride, count as an atom's unless the density has a maximum there.", "The remaining notes are on the crystal's structure and ground state.", "r²SCAN+U can choose the wrong magnetic order, or give one to a crystal that really has none."], "caution": "The crystal's structure or ground state is in some doubt; see the notes after the results.", "values": {"mean_charges_e": {"Ca": 1.56, "Ni": 1.42, "O": -1.1}, "charges_of_unlike_sites_e": {"O1": -1.12, "O2": -1.13, "O3": -1.09, "O4": -1.06}, "mean_basin_volumes_Å3": {"Ca": 10.4, "Ni": 7.7, "O": 10.8}}, "structure": {"cell": {"a": 8.912, "b": 2.981, "c": 10.395}, "sites": [["Ca", "4c", 0.2432, 0.25, 0.1603], ["Ni", "4c", 0.0607, 0.25, 0.3878], ["Ni", "4c", 0.0829, 0.25, 0.9003], ["O", "4c", 0.0808, 0.25, 0.5744], ["O", "4c", 0.2919, 0.25, 0.842], ["O", "4c", 0.3855, 0.25, 0.5234], ["O", "4c", 0.4742, 0.25, 0.2868]], "relaxed_in": "r²SCAN+U (U = 2.4 eV on Ni)", "starting_structure": "a calculated one from the Materials Project"}, "ground_state": {"method": "r²SCAN+U", "program": "our DFT code", "energy_above_hull_meV_per_atom": 10, "magnetic_order": "ferromagnetic"}, "notes_on_the_results": {"notes": ["The remaining notes are on the crystal's structure and ground state.", "The crystal comes out as a metal with its U, which suits insulators: a U favours moments, and an order of charges or orbitals that would open a gap can be missed."]}, "run_times": {"this_property": ["Our DFT code, r²SCAN+U single point with Bader charges (28 atoms, 352 k-points, spin-polarised): 1.9 min on 16 vCPUs (AMD EPYC)."]}}